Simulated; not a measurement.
{"series": "Wet etching by HCl, with 3 further water molecules: Si–N(SiH₃)₂, with NH₂ or F on the centre", "what_changes": "the number of F groups on the centre", "about": "These values are gathered from the members' own records, and the series may have further members that aren't given here. A pair of members is compared in the methods that have both. The methods disagree on it if two put it in opposite orders, each by more than any stated margin, and it's otherwise too close to tell if one is within that margin. Signs are counted likewise. A percentage is null where the mean size is within the margin. Agreement between methods doesn't show that they're right.", "quantities": [{"quantity": "the free-energy barrier at 25 °C, in kJ/mol, as the largest rise from the separate reactants, their complex or an intermediate", "methods_and_checks": ["Each cluster is a free molecule, whose name gives the bond that breaks after a dash, or as atoms 1 and 2 of its SMILES, and one step's rate isn't a film's etch rate. The functionals' values are def2-TZVPD single points by PySCF 2.15.1, in SMD water unless another continuum is named, on B3LYP-D4's structures, which a learned potential proposed, and with B3LYP-D4's vibrations. Any CCSD(T) is Psi4 1.11's DLPNO, with MP2's correction to the basis limit and ωB97M-V's solvation. The separate reactants are the cluster alone, and the etchant with its waters, each at 1 mol/L but for water, which is pure. Every method's barrier is along the path whose top is the lowest found by ωB97M-V, though it may start from a minimum beside that path, and every method's highest free energy is on that same path, which needn't be the lowest by the other methods. These calculations missed their check against measurements. ωB97M-V's barriers are 13 kJ/mol (17%) off on average for molecules in water, and order 49 of 53 clearly different pairs rightly, but its differences are about as far off as the measured ones are large. Against films' etch rates it's 27 kJ/mol (30%) off for Si, Ge and their compounds, and 44 (54%) too low for metals' oxides. It orders only 24 of 35 clear pairs of films rightly, and wrongly makes nitride faster than silica in dilute HF, and Ge slower than Si in H₂O₂.", "The etchant's parts start together, and the cost of bringing them together from a dilute bath is left out."], "members": [{"member": "Si(NH₂)₃–N(SiH₃)₂", "note": "Direct. Its zero leaves out the coming together of Cl⁻ and H₃O⁺ from a dilute bath, whose free energy is +22 kJ/mol by ωB97M-V at 1 mol/L, from three waters round each. Its record lists a doubt.", "ωB97M-V": 82.4, "PBE0-D3(BJ)": 91.3, "r²SCAN-D4": 89.2, "LC-ωPBE-D3(BJ)": 84.7, "ωB97M-V in C-PCM": 93.6}, {"member": "SiF₃–N(SiH₃)₂", "note": "Associative. Its zero leaves out the coming together of Cl⁻ and H₃O⁺ from a dilute bath, whose free energy is +22 kJ/mol by ωB97M-V at 1 mol/L, from three waters round each.", "ωB97M-V": 53.8, "PBE0-D3(BJ)": 57.7, "r²SCAN-D4": 51.9, "LC-ωPBE-D3(BJ)": 48.9, "CCSD(T)": 62.3, "ωB97M-V in C-PCM": 65.4}], "agreement": {"margin": 4.0, "all methods": {"on_each_member's_sign": {"agree": 2, "disagree": 0}, "on_each_pair's_order": {"agree": 1, "disagree": 0}}, "PBE0-D3(BJ) against ωB97M-V": {"on_each_member's_sign": {"agree": 2, "disagree": 0}, "on_each_pair's_order": {"agree": 1, "disagree": 0}, "mean_difference": 6.4, "mean_absolute_difference_as_percent_of_the_mean_size": 9.4, "mean_absolute_difference_in_changes_between_members_as_percent_of_their_mean_size": 17.5}, "r²SCAN-D4 against ωB97M-V": {"on_each_member's_sign": {"agree": 2, "disagree": 0}, "on_each_pair's_order": {"agree": 1, "disagree": 0}, "mean_difference": 2.45, "mean_absolute_difference_as_percent_of_the_mean_size": 6.4, "mean_absolute_difference_in_changes_between_members_as_percent_of_their_mean_size": 30.4}, "LC-ωPBE-D3(BJ) against ωB97M-V": {"on_each_member's_sign": {"agree": 2, "disagree": 0}, "on_each_pair's_order": {"agree": 1, "disagree": 0}, "mean_difference": -1.3, "mean_absolute_difference_as_percent_of_the_mean_size": 5.3, "mean_absolute_difference_in_changes_between_members_as_percent_of_their_mean_size": 25.2}, "ωB97M-V in C-PCM against ωB97M-V": {"on_each_member's_sign": {"agree": 2, "disagree": 0}, "on_each_pair's_order": {"agree": 1, "disagree": 0}, "mean_difference": 11.4, "mean_absolute_difference_as_percent_of_the_mean_size": 16.7, "mean_absolute_difference_in_changes_between_members_as_percent_of_their_mean_size": 1.4}}}, {"quantity": "the path's highest free energy above the separate reactants at 25 °C, in kJ/mol", "methods_and_checks": ["Each cluster is a free molecule, whose name gives the bond that breaks after a dash, or as atoms 1 and 2 of its SMILES, and one step's rate isn't a film's etch rate. The functionals' values are def2-TZVPD single points by PySCF 2.15.1, in SMD water unless another continuum is named, on B3LYP-D4's structures, which a learned potential proposed, and with B3LYP-D4's vibrations. Any CCSD(T) is Psi4 1.11's DLPNO, with MP2's correction to the basis limit and ωB97M-V's solvation. The separate reactants are the cluster alone, and the etchant with its waters, each at 1 mol/L but for water, which is pure. Every method's barrier is along the path whose top is the lowest found by ωB97M-V, though it may start from a minimum beside that path, and every method's highest free energy is on that same path, which needn't be the lowest by the other methods. These calculations missed their check against measurements. ωB97M-V's barriers are 13 kJ/mol (17%) off on average for molecules in water, and order 49 of 53 clearly different pairs rightly, but its differences are about as far off as the measured ones are large. Against films' etch rates it's 27 kJ/mol (30%) off for Si, Ge and their compounds, and 44 (54%) too low for metals' oxides. It orders only 24 of 35 clear pairs of films rightly, and wrongly makes nitride faster than silica in dilute HF, and Ge slower than Si in H₂O₂.", "The etchant's parts start together, and the cost of bringing them together from a dilute bath is left out."], "members": [{"member": "Si(NH₂)₃–N(SiH₃)₂", "ωB97M-V": 55.7, "PBE0-D3(BJ)": 59.9, "r²SCAN-D4": 64.7, "LC-ωPBE-D3(BJ)": 54.8, "ωB97M-V in C-PCM": 62.3}, {"member": "SiF₃–N(SiH₃)₂", "ωB97M-V": 53.8, "PBE0-D3(BJ)": 57.7, "r²SCAN-D4": 51.9, "LC-ωPBE-D3(BJ)": 48.9, "CCSD(T)": 62.3, "ωB97M-V in C-PCM": 65.4}], "agreement": {"margin": 4.0, "all methods": {"on_each_member's_sign": {"agree": 2, "disagree": 0}, "on_each_pair's_order": {"agree": 0, "disagree": 0, "too_close_to_tell": 1}}, "PBE0-D3(BJ) against ωB97M-V": {"on_each_member's_sign": {"agree": 2, "disagree": 0}, "on_each_pair's_order": {"agree": 0, "disagree": 0, "too_close_to_tell": 1}, "mean_difference": 4.05, "mean_absolute_difference_as_percent_of_the_mean_size": 7.4, "mean_absolute_difference_in_changes_between_members_as_percent_of_their_mean_size": null}, "r²SCAN-D4 against ωB97M-V": {"on_each_member's_sign": {"agree": 2, "disagree": 0}, "on_each_pair's_order": {"agree": 0, "disagree": 0, "too_close_to_tell": 1}, "mean_difference": 3.55, "mean_absolute_difference_as_percent_of_the_mean_size": 10.0, "mean_absolute_difference_in_changes_between_members_as_percent_of_their_mean_size": null}, "LC-ωPBE-D3(BJ) against ωB97M-V": {"on_each_member's_sign": {"agree": 2, "disagree": 0}, "on_each_pair's_order": {"agree": 0, "disagree": 0, "too_close_to_tell": 1}, "mean_difference": -2.9, "mean_absolute_difference_as_percent_of_the_mean_size": 5.3, "mean_absolute_difference_in_changes_between_members_as_percent_of_their_mean_size": null}, "ωB97M-V in C-PCM against ωB97M-V": {"on_each_member's_sign": {"agree": 2, "disagree": 0}, "on_each_pair's_order": {"agree": 0, "disagree": 0, "too_close_to_tell": 1}, "mean_difference": 9.1, "mean_absolute_difference_as_percent_of_the_mean_size": 16.6, "mean_absolute_difference_in_changes_between_members_as_percent_of_their_mean_size": null}}}, {"quantity": "the free energy of the whole reaction with the neutral reagent, between separate molecules with no explicit water at 25 °C, in kJ/mol", "methods_and_checks": ["Each cluster is a free molecule, whose name gives the bond that breaks after a dash, or as atoms 1 and 2 of its SMILES, and one step's rate isn't a film's etch rate. The functionals' values are def2-TZVPD single points by PySCF 2.15.1, in SMD water unless another continuum is named, on B3LYP-D4's structures, which a learned potential proposed, and with B3LYP-D4's vibrations. Any CCSD(T) is Psi4 1.11's DLPNO, with MP2's correction to the basis limit and ωB97M-V's solvation. The separate reactants are the cluster alone, and the etchant with its waters, each at 1 mol/L but for water, which is pure.", "Against eight measured equilibria, ωB97M-V's net reactions are 28 kJ/mol (109%) too favourable for the four in which HF replaces a borate's OH, and 6 (47%) off on average for the rest."], "members": [{"member": "Si(NH₂)₃–N(SiH₃)₂", "ωB97M-V": -44.9, "PBE0-D3(BJ)": -46.8, "r²SCAN-D4": -48.2, "LC-ωPBE-D3(BJ)": -40.6, "CCSD(T)": -43.8, "ωB97M-V in C-PCM": -42.6}, {"member": "SiF₃–N(SiH₃)₂", "ωB97M-V": -6.5, "PBE0-D3(BJ)": -8.5, "r²SCAN-D4": -10.4, "LC-ωPBE-D3(BJ)": -3.0, "CCSD(T)": -6.7, "ωB97M-V in C-PCM": -5.1}], "agreement": {"margin": 4.0, "all methods": {"on_each_member's_sign": {"agree": 1, "disagree": 0, "too_close_to_tell": 1}, "on_each_pair's_order": {"agree": 1, "disagree": 0}}, "PBE0-D3(BJ) against ωB97M-V": {"on_each_member's_sign": {"agree": 2, "disagree": 0}, "on_each_pair's_order": {"agree": 1, "disagree": 0}, "mean_difference": -1.95, "mean_absolute_difference_as_percent_of_the_mean_size": 7.6, "mean_absolute_difference_in_changes_between_members_as_percent_of_their_mean_size": 0.3}, "r²SCAN-D4 against ωB97M-V": {"on_each_member's_sign": {"agree": 2, "disagree": 0}, "on_each_pair's_order": {"agree": 1, "disagree": 0}, "mean_difference": -3.6, "mean_absolute_difference_as_percent_of_the_mean_size": 14.0, "mean_absolute_difference_in_changes_between_members_as_percent_of_their_mean_size": 1.6}, "LC-ωPBE-D3(BJ) against ωB97M-V": {"on_each_member's_sign": {"agree": 1, "disagree": 0, "too_close_to_tell": 1}, "on_each_pair's_order": {"agree": 1, "disagree": 0}, "mean_difference": 3.9, "mean_absolute_difference_as_percent_of_the_mean_size": 15.2, "mean_absolute_difference_in_changes_between_members_as_percent_of_their_mean_size": 2.1}, "CCSD(T) against ωB97M-V": {"on_each_member's_sign": {"agree": 2, "disagree": 0}, "on_each_pair's_order": {"agree": 1, "disagree": 0}, "mean_difference": 0.45, "mean_absolute_difference_as_percent_of_the_mean_size": 2.5, "mean_absolute_difference_in_changes_between_members_as_percent_of_their_mean_size": 3.4}, "ωB97M-V in C-PCM against ωB97M-V": {"on_each_member's_sign": {"agree": 2, "disagree": 0}, "on_each_pair's_order": {"agree": 1, "disagree": 0}, "mean_difference": 1.85, "mean_absolute_difference_as_percent_of_the_mean_size": 7.2, "mean_absolute_difference_in_changes_between_members_as_percent_of_their_mean_size": 2.3}}}]}